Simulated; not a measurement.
{"formula": "TiFeCo2Ir2Ga2", "space_group": "P-4m2", "property": "electric field gradients and quadrupole couplings", "method": {"name": "r²SCAN", "program": "dft", "known_error": "These runs use the DFT code's usual PAW data, as the ground state did."}, "notes": ["The gradients are for atoms at rest. Vzz is the tensor's principal value of largest size. A coupling is the size of eQVzz/h, for the isotope's tabulated quadrupole moment Q (Stone, IAEA, INDC(NDS)-0833, 2021). A site's number counts its element's sites in the structure's order.", "Spin–orbit coupling is left out, which can move the gradients at and beside Ir. In our tests it moved some heavy elements' by next to nothing, and Bi's in Bi₂Se₃ by over half.", "The gradients are those of the magnetic state, whose order, uneven filling of the orbitals or slight distortion can give a site a gradient or an asymmetry that the structure's symmetry forbids. Where it makes a site's atoms differ, the largest is given. An NQR line leaves out the hyperfine field of that order, which would split it.", "The remaining notes are on the crystal's structure and ground state.", "r²SCAN puts the magnetic metals Cr, Fe and Co too low in energy beside many of their compounds, so one that has been made can seem unstable, most of all where that element is among its competing phases.", "r²SCAN can give a metal moments that are too large, or that the real one lacks, and can choose the wrong order."], "caution": "Some of these results are doubtful; see the notes after them.", "structure": {"cell": {"a": 4.215, "c": 5.927}, "sites": [["Ti", "1a", 0, 0, 0], ["Fe", "1c", 0.5, 0.5, 0.5], ["Co", "2g", 0, 0.5, 0.2618], ["Ir", "2g", 0, 0.5, 0.7491], ["Ga", "1b", 0.5, 0.5, 0], ["Ga", "1d", 0, 0, 0.5]], "relaxed_in": "r²SCAN", "starting_structure": "a calculated one from the Open Quantum Materials Database"}, "values": {"sites": {"Ti": {"Vzz_1e21_V_per_m2": -0.03}, "Fe": {"Vzz_1e21_V_per_m2": 0.12, "asymmetry": 0.0}, "Co": {"Vzz_1e21_V_per_m2": -0.38, "asymmetry": 0.25, "isotope": "59Co", "quadrupole_coupling_size_MHz": 3.86, "highest_NQR_line_MHz": 0.823}, "Ir": {"Vzz_1e21_V_per_m2": -4.15, "asymmetry": 0.9, "Vzz_axis": "at right angles to c", "isotope": "191Ir", "quadrupole_coupling_size_MHz": 81.9, "highest_NQR_line_MHz": 46.1}, "Ga1": {"Vzz_1e21_V_per_m2": 1.6, "asymmetry": 0.0, "isotope": "69Ga", "quadrupole_coupling_size_MHz": 6.6, "highest_NQR_line_MHz": 3.3}, "Ga2": {"Vzz_1e21_V_per_m2": -1.19, "asymmetry": 0.0, "isotope": "69Ga", "quadrupole_coupling_size_MHz": 4.91, "highest_NQR_line_MHz": 2.45}}}, "ground_state": {"method": "r²SCAN", "program": "dft", "energy_above_hull_meV_per_atom": 25, "magnetic_order": "ferromagnetic"}, "notes_on_the_results": {"notes": ["By Löwdin's projections in the DFT code, Ir's d orbitals hold 8.12 electrons, and dxy + dx²−y² − (dxz + dyz)/2 − dz² is −0.03, with z along the axis of Vzz. These counts move charge from anions to cations, so they compare only between sites with like neighbours, and to about 0.03 electron. A positive imbalance makes Vzz more positive, but uneven p orbitals, which aren't counted, often outweigh it.", "The gradient at Ir is less sure than the known error says.", "At Ti, Fe, Co, Ga1 and Ga2, a coarser mesh of k-points may change the gradient by up to a quarter, or by 0.04 × 10²¹ V/m² where it is small.", "At Ti the asymmetry comes out as 0.00, and 49Ti's coupling and highest NQR line as 0.185 and 0.04 MHz. Only Vzz is given as a value, and it shows only that the gradient is near zero, since in a metal so small a one may be mostly the k-mesh's noise.", "Where the asymmetry is near 1, Vzz's sign and axis say little."]}, "run_times": {"this_property": ["r²SCAN single point with electric field gradients (8 atoms, 3,872 k-points, spin-polarised): 2.0 min on 16 vCPUs (Intel Xeon).", "r²SCAN single point with electric field gradients on a coarser k-mesh as a check (8 atoms, 1,694 k-points, spin-polarised): 1.9 min on 4 vCPUs (Intel Xeon).", "r²SCAN single point (8 atoms, 864 k-points, spin-polarised): 1.8 min on 4 vCPUs (AMD EPYC).", "Together these used 47 vCPU-minutes."]}}